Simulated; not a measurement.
{"series": "Loss of H from MH2(OiPr) as a radical, in the gas", "what_changes": "the central atom, M", "about": "These values are gathered from the members' own records, and the series may have further members that aren't given here. A pair of members is compared in the methods that have both. The methods disagree on it if two put it in opposite orders, each by more than any stated margin, and it's otherwise too close to tell if one is within that margin. Signs are counted likewise. A percentage is null where the mean size is within the margin. Agreement between methods doesn't show that they're right.", "quantities": [{"quantity": "the reaction's enthalpy at 298 K, in kJ/mol", "methods_and_checks": ["Single points, in Gaussian bases, on PBE0-D3(BJ) structures, with shared vibrational and spin–orbit terms. CCSD(T) is in a triple-zeta basis, with MP2's correction to quadruple zeta. A member may never have been made. The check that follows covers only the members that are marked as within it. On 36 measured main-group bond enthalpies (nearly all to H, halogens or alkyls, and none of them to Ga or In), ωB97M-V is off by a mean of 10 kJ/mol (3.1%), and passes the marks that were set beforehand."], "members": [{"member": "BH2(OiPr)", "ωB97M-V": 438.7, "PBE0-D3(BJ)": 416.6, "r²SCAN-D4": 413.5, "ωB97M(2)": 435.7, "CCSD(T)": 434.5}, {"member": "AlH2(OiPr)", "ωB97M-V": 360.2, "PBE0-D3(BJ)": 332.5, "r²SCAN-D4": 335.9, "ωB97M(2)": 355.5, "CCSD(T)": 355.5}, {"member": "GaH2(OiPr)", "ωB97M-V": 332.6, "PBE0-D3(BJ)": 317.9, "r²SCAN-D4": 320.0, "ωB97M(2)": 335.5, "CCSD(T)": 339.1}, {"member": "InH2(OiPr)", "ωB97M-V": 293.6, "PBE0-D3(BJ)": 275.7, "r²SCAN-D4": 275.3, "ωB97M(2)": 291.5, "CCSD(T)": 292.1}], "agreement": {"margin": 4.0, "all methods": {"on_each_member's_sign": {"agree": 4, "disagree": 0}, "on_each_pair's_order": {"agree": 6, "disagree": 0}}, "PBE0-D3(BJ) against ωB97M-V": {"on_each_member's_sign": {"agree": 4, "disagree": 0}, "on_each_pair's_order": {"agree": 6, "disagree": 0}, "mean_difference": -20.6, "mean_absolute_difference_as_percent_of_the_mean_size": 5.8, "mean_absolute_difference_in_changes_between_members_as_percent_of_their_mean_size": 9.3}, "r²SCAN-D4 against ωB97M-V": {"on_each_member's_sign": {"agree": 4, "disagree": 0}, "on_each_pair's_order": {"agree": 6, "disagree": 0}, "mean_difference": -20.1, "mean_absolute_difference_as_percent_of_the_mean_size": 5.6, "mean_absolute_difference_in_changes_between_members_as_percent_of_their_mean_size": 9.5}, "ωB97M(2) against ωB97M-V": {"on_each_member's_sign": {"agree": 4, "disagree": 0}, "on_each_pair's_order": {"agree": 6, "disagree": 0}, "mean_difference": -1.73, "mean_absolute_difference_as_percent_of_the_mean_size": 0.9, "mean_absolute_difference_in_changes_between_members_as_percent_of_their_mean_size": 5.1}, "CCSD(T) against ωB97M-V": {"on_each_member's_sign": {"agree": 4, "disagree": 0}, "on_each_pair's_order": {"agree": 6, "disagree": 0}, "mean_difference": -0.975, "mean_absolute_difference_as_percent_of_the_mean_size": 1.2, "mean_absolute_difference_in_changes_between_members_as_percent_of_their_mean_size": 7.8}}}, {"quantity": "the length of the bond that breaks, in Å", "methods_and_checks": ["Relaxed in PBE0-D3(BJ), in the DFT code. On 33 measured gas-phase bond lengths, PBE0-D3(BJ) is off by a mean of 0.009 Å (0.5%), and passes the marks that were set beforehand."], "members": [{"member": "BH2(OiPr)", "PBE0-D3(BJ)": 1.203}, {"member": "AlH2(OiPr)", "PBE0-D3(BJ)": 1.584}, {"member": "GaH2(OiPr)", "PBE0-D3(BJ)": 1.55}, {"member": "InH2(OiPr)", "PBE0-D3(BJ)": 1.715}]}]}